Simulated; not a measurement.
{"formula": "PdS2", "space_group": "C2/m", "property": "electronic permittivity and Born charges", "method": {"name": "HSE06 perturbation theory, with the ions held, on the structure from r²SCAN+rVV10", "program": "dft", "known_error": "In our tests of HSE06 on 19 crystals without moments, the electronic permittivity was typically 2% from the measured one, and at worst 35% too low."}, "notes": ["The structure's stability wasn't tested in HSE06."], "caution": "Some of these results are doubtful; see the notes after them.", "structure": {"cell": {"a": 22.375, "b": 3.468, "c": 4.369, "beta": 92.12}, "sites": [["Pd", "2a", 0, 0, 0], ["Pd", "4i", 0.3317, 0, 0.4786], ["S", "4i", 0.1375, 0, 0.8437], ["S", "4i", 0.2013, 0, 0.2077], ["S", "4i", 0.4685, 0, 0.6698]], "relaxed_in": "r²SCAN+rVV10", "starting_structure": "a calculated one from the Alexandria database"}, "values": {"electronic_permittivity": null, "refractive_index": null, "principal_refractive_indices": null, "birefringence": null, "reflectance_below_the_gap": null, "electronic_polarisability_Å3_per_formula_unit": null, "electronic_permittivity_tensor": null, "born_charges_e": null}, "ground_state": {"method": "r²SCAN+rVV10", "program": "dft", "energy_above_hull_meV_per_atom": 57, "magnetic_order": "none"}, "notes_on_the_results": {"notes": ["The numbers that follow are only as calculated, and are too unsure to count as results. The response to a field didn't converge with the k-points of our usual mesh, and no finer one was run.", "Electronic permittivity ε∞, with the ions held: 13.69 along b, and from 6.56 to 13.03 in the plane of a and c, with a mean of 11.09. Well below the gap and above the vibrations, the mean gives a refractive index of 3.330, and the birefringence is 1.139. Light that passes straight through the layers has indices of 3.609 and 3.700, which differ by 0.091.", "Born charges in e, as means over directions: Pd1 +1.45 (principal values +0.31, +0.91 and +3.12), Pd2 +1.42 (principal values +0.13, +0.94 and +3.18), S1 −0.91 (principal values −1.65, −0.75 and −0.34), S2 −0.50 (principal values −1.54, −0.40 and +0.45), S3 −0.73 (principal values −1.55, −0.68 and +0.03).", "Where the gap without exact exchange is narrow or closed, as it is here, HSE06's electronic permittivity can be far off.", "The remaining notes are on the crystal's structure and ground state.", "The crystal lies 57 meV per atom above another structure of this formula, a measured one (COD 2310589) in space group Pbca.", "In r²SCAN+rVV10, a gap as narrow as this crystal's is often half the real one, or less."]}, "run_times": {"this_property": ["HSE06 single point (9 atoms, 49 k-points): 12 s on 16 vCPUs (AMD EPYC).", "HSE06 DFPT permittivity and Born charges with their ground state (9 atoms, 49 k-points): 14 min on 16 vCPUs (AMD EPYC).", "Together these used 3.9 vCPU-hours."]}}